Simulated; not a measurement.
{"formula": "SrAu2(SO4)4", "space_group": "Fddd", "property": "Mössbauer parameters", "of": {"nucleus": "197Au"}, "method": {"name": "r²SCAN", "program": "dft", "known_error": "Those of linear gold(I) were 11 to 38% too small, and those of square-planar gold(III) up to 1.9 mm/s off, most of all where the measured one is near zero."}, "notes": ["Spin–orbit coupling is left out, which can move the gradients at and beside Au. In our tests it moved some heavy elements' by next to nothing, and Bi's in Bi₂Se₃ by over half.", "The remaining notes are on the crystal's structure and ground state.", "In our tests on compounds of Rh, Ir, Pd, Pt or Au with oxygen or a halogen, the gap in r²SCAN was typically 30 to 50% narrower than HSE06's, which may itself be too wide."], "structure": {"origin_choice": 2, "cell": {"a": 9.839, "b": 15.754, "c": 19.2}, "sites": [["Sr", "8a", 0.125, 0.125, 0.125], ["Au", "16d", 0.5, 0.5, 0.5], ["S", "32h", 0.0483, 0.3054, 0.9897], ["O", "32h", 0.0268, 0.3674, 0.7127], ["O", "32h", 0.0734, 0.0134, 0.2127], ["O", "32h", 0.0831, 0.0383, 0.6992], ["O", "32h", 0.1011, 0.3224, 0.3127]], "relaxed_in": "r²SCAN", "starting_structure": "a calculated one from the Materials Cloud three-dimensional crystals database, as copied in the data set Massive Atomic Diversity"}, "values": {"sites": {"Au": {"isomer_shift_mm_per_s": null, "quadrupole_splitting_mm_per_s": 0.83, "Vzz_1e21_V_per_m2": 7.55, "asymmetry": 0.45, "Vzz_axis": "at 85° to its shortest bond (to O)"}}}, "ground_state": {"method": "r²SCAN", "program": "dft", "energy_above_hull_meV_per_atom": 0, "magnetic_order": "none"}, "notes_on_the_results": {"notes": ["The parameters are for atoms at rest. Velocities are for the γ ray of 77.3 keV. The splitting has the sign of eQVzz, for the ground level's tabulated quadrupole moment Q of +547 mb (Stone, IAEA, INDC(NDS)-0833, 2021).", "At Au the isomer shift comes out as −0.11 mm/s.", "By Löwdin's projections in the DFT code, Au's d orbitals hold 8.99 electrons, and dxy + dx²−y² − (dxz + dyz)/2 − dz² is −0.72, with z along the axis of Vzz. These counts move charge from anions to cations, so they compare only between sites with like neighbours, and to about 0.03 electron. A positive imbalance makes Vzz more positive, but uneven p orbitals, which aren't counted, often outweigh it.", "The isomer shift is against a source in Pt, from the density at the nucleus by a straight line that is fitted to the measured shifts of 12 sites. It misses those by nearly a fifth of their range, so the shift isn't given as a value."]}, "run_times": {"this_property": ["r²SCAN single point with electric field gradients (46 atoms, 63 k-points): 64 s on 4 vCPUs (Intel Xeon).", "r²SCAN single point (46 atoms, 63 k-points): 26 s on 16 vCPUs (AMD EPYC).", "Together these used 11 vCPU-minutes."]}}